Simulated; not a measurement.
{"formula": "Mg2ZnN2", "space_group": "C2/m", "property": "phonon spectrum", "method": {"name": "harmonic phonons by finite displacements in r²SCAN", "program": "The DFT code for the forces and phonopy 4.13 for the interpolation, with our own scripts for the force constants and sums", "known_error": "In our tests of r²SCAN on insulators without moments, the highest optical frequency at Γ, without any longitudinal shift, was typically 1.3% from the measured one (91 crystals) and the entropy at 298 K 1.2% (62), with nine in ten within about 6 and 4%, but one soft polar mode was 30% too low."}, "notes": ["The force constants are from frozen waves at 14 distinct wavevectors, on a superlattice that is at least 14 Å across.", "The LO–TO splitting is from Born charges and ε∞ found by perturbation theory with r²SCAN.", "The optical frequencies at Γ are without the shift of the longitudinal modes.", "The sums over the modes are given whether or not the crystal survives to each temperature, and leave out anharmonicity and thermal expansion.", "An instability between the calculated wavevectors could be missed, as could a weak one to a uniform strain.", "The Debye temperature is that of a Debye spectrum with the same mean frequency, and can lie far from the usual one, which rests on the sound waves.", "The dispersion's lines are in the reciprocal axes of the conventional cell, and run from Γ up to the wave that doubles the primitive cell. A point with * is interpolated, which is least sure for the lowest branches, and can make a real mode imaginary. At ζ = 0 the longitudinal modes have their shift for that direction.", "Wavevectors q are in the reciprocal axes of the conventional cell."], "caution": "The crystal's structure or ground state is in some doubt; see the notes after the results.", "values": {"has_imaginary_modes": false, "highest_frequency_cm-1": 731, "optical_frequencies_at_gamma_cm-1": [107, 132, 161, 170, 192, 202, 210, 214, 269, 294, 309, 330, 343, 355, 360, 395, 413, 485, 505, 518, 533, 547, 560, 633, 641, 652, 686], "highest_longitudinal_frequency_at_gamma_cm-1": 731, "frequencies_at_zone_boundary_cm-1": {"q = (0, 0, 1/2)": [74, 77, 99, 118, 123, 153, 158, 187, 214, 217, 229, 269, 303, 309, 309, 323, 340, 354, 399, 413, 479, 505, 516, 527, 562, 634, 635, 641, 704, 726], "q = (1/2, 1/2, 1/2)": [76, 104, 108, 134, 144, 181, 182, 229, 239, 251, 257, 269, 314, 314, 347, 387, 399, 405, 438, 474, 488, 492, 505, 533, 555, 586, 592, 600, 670, 678], "q = (1, 0, 1/2)": [79, 92, 102, 116, 137, 150, 165, 181, 212, 217, 242, 250, 252, 285, 290, 348, 379, 384, 432, 436, 506, 517, 525, 536, 563, 582, 632, 642, 666, 679], "q = (1, 0, 0)": [91, 115, 116, 132, 164, 167, 180, 185, 197, 210, 241, 247, 251, 286, 317, 339, 347, 380, 396, 431, 478, 504, 517, 531, 570, 615, 632, 643, 687, 710], "q = (1/2, 1/2, 0)": [95, 105, 108, 134, 145, 199, 213, 229, 231, 240, 249, 257, 292, 324, 358, 373, 407, 410, 444, 469, 489, 491, 499, 529, 567, 578, 591, 620, 658, 681]}, "dispersion_cm-1": {"(ζ, 0, 0)": {"ζ = 0": [0, 0, 0, 107, 132, 162, 170, 192, 202, 214, 244, 269, 304, 309, 330, 345, 355, 360, 413, 433, 492, 505, 518, 533, 560, 617, 633, 641, 686, 688], "ζ = 1/2": [69, 76, 109, 115, 118, 165, 172, 197, 204, 209, 246, 262, 276, 288, 326, 341, 352, 371, 416, 423, 483, 504, 517, 539, 558, 621, 632, 642, 681, 704], "ζ = 1": [91, 115, 116, 132, 164, 167, 180, 185, 197, 210, 241, 247, 251, 286, 317, 339, 347, 380, 396, 431, 478, 504, 517, 531, 570, 615, 632, 643, 687, 710]}, "(0, ζ, 0)": {"ζ = 0": [0, 0, 0, 107, 132, 161, 171, 192, 202, 210, 214, 269, 294, 309, 330, 343, 355, 360, 395, 413, 485, 505, 533, 547, 553, 560, 641, 652, 686, 709], "ζ = 1/2": [95, 107, 115, 138, 142, 180, 199, 223, 233, 249, 257, 267, 290, 319, 355, 371, 411, 416, 458, 460, 483, 492, 497, 530, 557, 587, 589, 619, 657, 682], "ζ = 1": [91, 115, 116, 132, 164, 167, 180, 185, 197, 210, 241, 247, 251, 286, 317, 339, 347, 380, 396, 431, 478, 504, 517, 531, 570, 615, 632, 643, 687, 710]}, "(0, 0, ζ)": {"ζ = 0": [0, 0, 0, 107, 132, 163, 170, 192, 202, 214, 216, 269, 306, 309, 330, 344, 355, 360, 395, 413, 487, 505, 518, 533, 560, 610, 633, 641, 686, 731], "ζ = 1/4*": [43, 46, 100, 114, 118, 149, 166, 189, 195, 217, 245, 269, 288, 308, 317, 345, 355, 355, 394, 414, 482, 505, 517, 530, 560, 624, 633, 641, 694, 729], "ζ = 1/2": [74, 77, 99, 118, 123, 153, 158, 187, 214, 217, 229, 269, 303, 309, 309, 323, 340, 354, 399, 413, 479, 505, 516, 527, 562, 634, 635, 641, 704, 726]}}, "density_of_states": {"bin_width_cm-1": 40, "percent_of_modes": [0, 2, 9, 6, 7, 8, 8, 7, 6, 6, 5, 4, 8, 4, 5, 5, 4, 4, 0]}, "mean_frequency_cm-1": 360, "mean_frequency_by_element_cm-1": {"Mg": 321, "Zn": 175, "N": 491}, "debye_temperature_of_the_mean_frequency_K": 690, "widest_gap_cm-1": 0, "zero_point_energy_meV_per_atom": 66.9, "vibrational_free_energy_meV_per_atom": {"50 K": 67, "100 K": 65, "200 K": 57, "298 K": 41, "600 K": -43, "1000 K": -210}, "vibrational_entropy_J_per_K_mol_atoms": {"50 K": 1.0, "100 K": 4.3, "200 K": 11.9, "298 K": 18.7, "600 K": 33.7, "1000 K": 45.9}, "isochoric_heat_capacity_J_per_K_mol_atoms": {"50 K": 2.5, "100 K": 7.4, "200 K": 14.9, "298 K": 19.0, "600 K": 23.1, "1000 K": 24.3}, "isochoric_specific_heat_at_298_K_J_per_g_K": 0.67, "mean_on_site_force_constant_N_per_m": {"Mg": 173, "Zn": 178, "N": 219}, "rms_displacement_along_one_axis_at_298_K_Å": {"Mg": 0.083, "Zn": 0.09, "N": 0.079}, "rms_displacement_along_one_axis_at_0_K_Å": {"Mg": 0.052, "Zn": 0.044, "N": 0.055}, "rms_displacement_by_axis_at_298_K_Å": {"Mg": {"a": 0.086, "b": 0.073, "c": 0.086}, "Zn": {"a": 0.093, "b": 0.101, "c": 0.087}, "N": {"a": 0.083, "b": 0.076, "c": 0.08}}}, "structure": {"cell": {"a": 11.135, "b": 3.872, "c": 7.379, "beta": 123.53}, "sites": [["Mg", "4i", 0.0535, 0, 0.2299], ["Mg", "4i", 0.3368, 0, 0.999], ["Zn", "4i", 0.3595, 0, 0.3826], ["N", "4i", 0.18, 0, 0.0995], ["N", "4i", 0.476, 0, 0.6911]], "relaxed_in": "r²SCAN", "starting_structure": "a calculated one from the Alexandria database"}, "ground_state": {"method": "r²SCAN", "program": "dft", "energy_above_hull_meV_per_atom": 67, "magnetic_order": "none"}, "notes_on_the_results": {"notes": ["The zone's boundary is listed only where a wave doubles the cell. The softest mode there has 57% of its kinetic energy on Mg and 33% on N, and moves the atoms mostly along b.", "The spectrum has no gap wider than 6 cm⁻¹.", "The remaining notes are on the crystal's structure and ground state.", "The crystal lies 67 meV per atom above another structure of this formula, one from our own calculations in space group I4/mmm.", "At its size, the gap in r²SCAN is typically 20 to 40% too narrow, by our tests, and can be under half the real one."]}, "run_times": {"this_property": ["r²SCAN single point (10 atoms, 256 k-points): 22 s on 4 vCPUs (Intel Xeon).", "r²SCAN single point, 178 runs: from 7 s (10 atoms, 256 k-points) to 81 s (40 atoms, 64 k-points) on 16 vCPUs, summing to 1.8 h.", "r²SCAN DFPT permittivity and Born charges with their ground state (10 atoms, 192 k-points, 720-point k-mesh for the density and further k-points of its own for the field's response): 63 s on 16 vCPUs (AMD EPYC).", "phonopy, phonon spectrum and thermal properties from given force constants (10 atoms): 6 s on 4 vCPUs (AMD EPYC).", "phonopy, phonon density of states from given force constants (10 atoms): 3 s on 4 vCPUs (AMD EPYC).", "phonopy, phonon dispersion from given force constants (10 atoms): 2 s on 4 vCPUs (AMD EPYC).", "Together these used 29 vCPU-hours."]}}